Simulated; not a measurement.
{"material": "amorphous SiO₂/largely crystalline HfO₂ with an oxide layer of 50% Po and 50% Y, at 3.6×10¹⁴ cations/cm²", "family": "thinner and thicker dipole layers between amorphous silica and largely crystalline hafnia", "design": {"dopant": "Y", "codopant": "Po", "share": 50, "cations": 4}, "added_cations_1e14_per_cm2": {"Po": 1.81, "Y": 1.81}, "method": "Learned potentials made this structure. NEP89 quenched the two films, and PET-MAD relaxed them, and then, with every mass set to 25 u, melted the middle of the stack at 5000 K, held it at 3200 K for 4.5 ps, cooled it to 1400 K in 9 ps and then to 100 K, and relaxed it. r²SCAN at 500 eV (PAW, Γ point, dipole correction) then relaxed it for up to 12 steps, towards 0.12 eV/Å. Atoms tagged 0 stayed where the potentials put them, and those tagged 2 moved as one body. The undoped stacks' and crystalline oxides' values were calculated beforehand in the DFT code, with the same PAW files. A threshold shift is the vacuum step of a blank, which is the same stack with a layer of HfO₂, less this stack's. The blank's layer has as many cations as this one. What HSE06 adds to the blank is taken from a blank with eight. No cell was tested for whether bonds still join the silica to the hafnia.", "check_against_measurements": "At this dose the method failed its check. With La, Al and Y, mean shifts from the blank were 0.165 V off, where predicting no shift gives 0.166, though the three came out in the measured order. From the stack with no layer, which wasn't the check's zero, they were 0.05 V off. The measured values were interpolated or scaled from other doses, and the other elements and quantities are unchecked at this one. No measured shift was compared for Po. Measured with Y alone, in other stacks: −0.14 V for 0.1 nm of its oxide, and −0.22 V for 0.7 nm (Zheng et al., IEEE Transactions on Electron Devices, 2022).", "limits": "There is no silicon channel, gate metal or fixed charge, and the layer was put at the interface by hand. The potentials have no explicit long-range electrostatics. PET-MAD's energies favour large dipoles more than r²SCAN's do, so it probably exaggerates differences between layers. The slab's free faces can set its gap. The melt's height is fixed by an assumed volume for each oxide, which the added thickness mostly repeats.", "note": "This is one small glass. Its step scatters from glass to glass by 0.6 to 1.2 V, depending on the layer, so only the mean of many is a prediction. A state's shares are as the DFT code divides it among the atoms, and another division would give other shares.", "zero_of_the_shifts": "The blank only adds HfO₂ to HfO₂, which should shift nothing, yet its vacuum step lies 0.21 ± 0.05 V from that of the stack with no layer, for an unknown cause. So the zero of these shifts is unsure by about that much, and those from the blank were mostly more negative than the measured ones.", "threshold_shift_of_all_cells_V": {"mean": -0.517, "standard_error": 0.073, "cells": 127, "mean_from_the_stack_with_no_layer": -0.297}, "r2SCAN": {"vacuum_step_hafnia_less_silica_eV": -1.385, "slab_gap_eV": 3.217, "highest_filled_state_shares": {"O": 0.95, "Si": 0.05, "Hf": 0.0, "Y": 0.0, "Po": 0.0}, "lowest_empty_state_shares": {"O": 0.43, "Si": 0.03, "Hf": 0.02, "Y": 0.01, "Po": 0.51}, "threshold_shift_V": -0.607, "largest_force_left_eV_per_angstrom": 0.065, "dopants": {"Po": {"effective_coordination_number": 3.48, "oxygen_bond_angstrom": 2.016, "share_of_its_oxygens_on_Si": 0.71, "share_of_its_oxygens_on_Hf": 0.29}, "Y": {"effective_coordination_number": 5.91, "oxygen_bond_angstrom": 2.295, "share_of_its_oxygens_on_Si": 0.45, "share_of_its_oxygens_on_Hf": 0.82}}, "Si_O_Si_bridges": 41, "oxygens_on_one_Si": 15, "O_O_bonds": 0}, "structure_from_the_learned_potentials": {"cell_angstrom": [10.5, 10.5, 28.0], "elements": "O O O Si O Si O Si O O O Si Si O Si O Si O O Si O O O Si Si O O O Si Si O Si O Si O Si O Si O Si O O Si O Si O O O O Si O O O O O O O O O O Si O Si O Si O O O O O Si O Hf Hf O Hf O O O O O O Hf O Hf Hf O Hf O Hf O O O O O Hf Hf Hf O O Hf O Hf O O O O Hf Hf O O O Hf O O O Hf O O Hf O O O Hf O O O O O O Hf O Hf O O O Hf O O Hf O O Hf O Y O O O Y Po Po O O O O", "tags": "11101001101000111110100100000011100101010110010010110101001111001000111022211212212212111122111211121212112121212212112221222121211121221212122111111111111", "positions_angstrom": [[2.42, 6.219, 9.999], [6.345, 4.538, 12.071], [5.7, 0.558, 12.149], [3.048, 6.274, 8.487], [6.02, 6.202, 10.063], [3.704, 4.766, 6.022], [3.866, 1.414, 7.532], [4.474, 1.156, 12.921], [3.946, 9.192, 13.927], [5.513, 8.206, 5.407], [8.152, 6.361, 11.739], [8.765, 9.824, 6.34], [5.03, 0.634, 8.349], [2.208, 0.648, 5.583], [2.925, 9.203, 15.218], [0.833, 4.208, 15.983], [5.7, 7.438, 9.02], [6.332, 8.763, 9.6], [8.507, 1.463, 9.862], [8.962, 6.721, 6.531], [10.212, 1.25, 14.942], [8.94, 5.704, 7.811], [10.147, 10.12, 5.495], [1.866, 7.577, 10.741], [7.987, 1.631, 8.326], [7.657, 6.452, 5.56], [0.04, 3.918, 8.968], [5.44, 9.821, 7.458], [5.764, 9.775, 5.851], [8.961, 4.293, 8.607], [2.694, 7.739, 12.11], [5.892, 9.824, 10.876], [0.889, 1.224, 9.42], [3.611, 1.467, 5.932], [2.461, 5.691, 5.419], [4.15, 8.044, 12.796], [8.666, 0.412, 7.53], [8.872, 0.133, 10.724], [1.766, 6.825, 7.666], [0.814, 10.083, 9.182], [6.324, 6.992, 7.604], [8.019, 4.466, 9.919], [2.565, 2.408, 12.004], [6.371, 1.542, 8.399], [6.106, 6.777, 5.999], [9.848, 9.7, 9.813], [8.414, 3.063, 7.677], [5.112, 5.533, 5.596], [4.799, 0.192, 9.877], [1.471, 6.856, 6.057], [7.56, 9.905, 11.235], [1.797, 9.014, 9.96], [4.819, 0.511, 5.255], [9.903, 5.759, 17.571], [8.879, 8.308, 6.936], [4.053, 2.911, 12.577], [3.632, 4.993, 7.642], [3.628, 3.132, 5.609], [10.454, 6.068, 13.83], [10.182, 2.959, 11.245], [0.281, 4.322, 17.53], [5.166, 8.616, 11.723], [1.202, 9.896, 6.002], [1.726, 8.403, 5.522], [7.095, 5.359, 10.921], [1.096, 9.805, 7.606], [4.09, 7.516, 8.685], [7.354, 10.024, 5.523], [0.324, 7.137, 11.12], [2.159, 3.066, 10.598], [0.647, 2.765, 9.978], [10.402, 6.494, 5.789], [4.064, 9.411, 22.311], [9.32, 9.406, 22.323], [5.21, 0.658, 22.745], [3.058, 5.942, 18.552], [9.297, 0.708, 18.051], [0.284, 2.406, 20.926], [1.623, 7.605, 19.162], [5.536, 5.91, 20.926], [5.206, 4.161, 22.74], [1.468, 4.278, 18.732], [4.06, 5.908, 22.31], [8.066, 2.406, 20.74], [2.974, 9.508, 18.651], [1.402, 0.658, 21.208], [4.05, 2.7, 16.768], [1.641, 5.902, 15.005], [5.761, 4.268, 15.157], [8.121, 6.024, 18.632], [0.287, 9.408, 20.928], [8.062, 5.91, 20.739], [9.57, 9.084, 16.734], [1.492, 9.349, 17.333], [6.679, 9.359, 17.009], [1.396, 7.657, 21.204], [5.554, 4.208, 17.168], [0.287, 0.365, 16.628], [6.813, 7.664, 19.044], [2.77, 0.663, 22.683], [5.546, 7.651, 17.368], [10.464, 7.653, 22.738], [8.035, 2.283, 18.588], [5.206, 7.659, 22.741], [3.006, 0.843, 12.188], [4.096, 4.163, 18.78], [8.024, 0.659, 22.701], [0.303, 7.704, 17.619], [4.061, 2.408, 22.313], [1.399, 2.611, 13.176], [2.809, 5.905, 20.721], [2.12, 0.117, 15.266], [1.398, 4.156, 21.206], [2.815, 9.419, 20.723], [1.791, 6.353, 16.976], [5.542, 9.411, 20.931], [2.935, 2.31, 18.535], [9.718, 0.46, 12.123], [2.767, 4.16, 22.679], [9.318, 2.404, 22.322], [0.281, 5.905, 20.922], [9.286, 7.785, 18.927], [8.021, 7.659, 22.696], [6.652, 4.159, 21.222], [10.463, 4.155, 22.74], [2.981, 4.656, 14.332], [2.814, 2.406, 20.722], [6.976, 0.588, 19.132], [2.767, 7.66, 22.673], [1.758, 0.638, 19.212], [8.155, 9.489, 18.419], [4.55, 1.291, 14.519], [9.316, 5.904, 22.322], [1.974, 7.904, 14.943], [8.02, 4.158, 22.696], [8.07, 9.416, 20.74], [4.929, 4.724, 13.525], [10.468, 0.655, 22.743], [1.503, 1.968, 17.123], [6.656, 0.66, 21.225], [9.588, 3.362, 17.989], [5.54, 2.408, 20.932], [6.651, 7.659, 21.223], [4.154, 7.748, 18.814], [5.396, 0.746, 16.556], [6.893, 6.053, 17.075], [4.389, 5.973, 16.974], [4.005, 9.08, 16.509], [2.476, 2.437, 15.234], [9.562, 7.411, 12.636], [9.809, 2.216, 13.143], [4.706, 6.68, 13.446], [4.148, 0.637, 18.364], [6.738, 2.432, 17.08], [7.026, 4.219, 19.005]]}, "structure_after_r2SCAN": {"cell_angstrom": [10.5, 10.5, 28.0], "elements": "O O O Si O Si O Si O O O Si Si O Si O Si O O Si O O O Si Si O O O Si Si O Si O Si O Si O Si O Si O O Si O Si O O O O Si O O O O O O O O O O Si O Si O Si O O O O O Si O Hf Hf O Hf O O O O O O Hf O Hf Hf O Hf O Hf O O O O O Hf Hf Hf O O Hf O Hf O O O O Hf Hf O O O Hf O O O Hf O O Hf O O O Hf O O O O O O Hf O Hf O O O Hf O O Hf O O Hf O Y O O O Y Po Po O O O O", "tags": "11101001101000111110100100000011100101010110010010110101001111001000111022211212212212111122111211121212112121212212112221222121211121221212122111111111111", "positions_angstrom": [[2.416, 6.194, 9.99], [6.29, 4.518, 12.045], [5.648, 0.535, 12.167], [3.048, 6.274, 8.487], [5.995, 6.18, 10.046], [3.704, 4.766, 6.022], [3.866, 1.414, 7.532], [4.404, 1.125, 12.916], [3.819, 9.192, 13.893], [5.513, 8.206, 5.407], [8.087, 6.368, 11.764], [8.765, 9.824, 6.34], [5.03, 0.634, 8.349], [2.208, 0.648, 5.583], [2.749, 9.228, 15.147], [0.676, 4.239, 15.872], [5.694, 7.423, 9.021], [6.31, 8.751, 9.607], [8.491, 1.458, 9.862], [8.962, 6.721, 6.531], [10.008, 1.254, 14.904], [8.94, 5.704, 7.811], [10.147, 10.12, 5.495], [1.814, 7.543, 10.71], [7.987, 1.631, 8.326], [7.657, 6.452, 5.56], [0.04, 3.918, 8.968], [5.44, 9.821, 7.458], [5.764, 9.775, 5.851], [8.961, 4.293, 8.607], [2.599, 7.695, 12.106], [5.848, 9.811, 10.877], [0.846, 1.204, 9.417], [3.611, 1.467, 5.932], [2.461, 5.691, 5.419], [4.054, 8.043, 12.771], [8.666, 0.412, 7.53], [8.83, 0.128, 10.728], [1.766, 6.825, 7.666], [0.784, 10.064, 9.181], [6.324, 6.992, 7.604], [8.02, 4.472, 9.92], [2.502, 2.361, 11.981], [6.371, 1.542, 8.399], [6.106, 6.777, 5.999], [9.824, 9.683, 9.84], [8.414, 3.063, 7.677], [5.112, 5.533, 5.596], [4.786, 0.197, 9.873], [1.471, 6.856, 6.057], [7.516, 9.904, 11.24], [1.768, 8.99, 9.948], [4.819, 0.511, 5.255], [9.698, 5.765, 17.482], [8.879, 8.308, 6.936], [3.982, 2.87, 12.567], [3.632, 4.993, 7.642], [3.628, 3.132, 5.609], [10.353, 6.073, 13.736], [10.127, 2.948, 11.224], [0.089, 4.338, 17.408], [5.054, 8.622, 11.688], [1.202, 9.896, 6.002], [1.726, 8.403, 5.522], [7.072, 5.349, 10.916], [1.096, 9.805, 7.606], [4.09, 7.516, 8.685], [7.354, 10.024, 5.523], [0.265, 7.092, 11.045], [2.121, 3.038, 10.583], [0.609, 2.75, 9.97], [10.402, 6.494, 5.789], [3.828, 9.439, 22.207], [9.085, 9.434, 22.22], [4.975, 0.686, 22.641], [2.848, 5.967, 18.465], [9.102, 0.721, 18.003], [0.049, 2.434, 20.823], [1.402, 7.634, 19.056], [5.3, 5.938, 20.822], [4.971, 4.188, 22.637], [1.252, 4.304, 18.633], [3.824, 5.935, 22.207], [7.831, 2.434, 20.636], [2.761, 9.523, 18.557], [1.166, 0.686, 21.105], [3.903, 2.715, 16.731], [1.53, 5.902, 14.911], [5.618, 4.276, 15.093], [7.917, 6.056, 18.538], [0.052, 9.435, 20.824], [7.826, 5.937, 20.636], [9.37, 9.12, 16.653], [1.298, 9.355, 17.223], [6.492, 9.35, 16.905], [1.161, 7.684, 21.101], [5.378, 4.23, 17.108], [0.114, 0.404, 16.596], [6.603, 7.682, 18.948], [2.535, 0.69, 22.58], [5.336, 7.665, 17.281], [10.228, 7.68, 22.635], [7.854, 2.306, 18.496], [4.971, 7.686, 22.638], [2.952, 0.801, 12.156], [3.894, 4.199, 18.711], [7.789, 0.686, 22.598], [0.097, 7.715, 17.51], [3.826, 2.435, 22.209], [1.324, 2.552, 13.136], [2.574, 5.932, 20.618], [1.959, 0.146, 15.181], [1.162, 4.184, 21.102], [2.58, 9.446, 20.62], [1.596, 6.372, 16.886], [5.306, 9.438, 20.828], [2.741, 2.336, 18.462], [9.653, 0.461, 12.138], [2.531, 4.187, 22.576], [9.083, 2.431, 22.219], [0.046, 5.933, 20.819], [9.082, 7.798, 18.826], [7.786, 7.686, 22.593], [6.416, 4.186, 21.118], [10.228, 4.182, 22.637], [2.871, 4.659, 14.235], [2.578, 2.433, 20.619], [6.748, 0.614, 18.996], [2.532, 7.688, 22.57], [1.511, 0.654, 19.088], [7.955, 9.503, 18.321], [4.442, 1.267, 14.514], [9.08, 5.932, 22.218], [1.802, 7.926, 14.868], [7.785, 4.185, 22.592], [7.835, 9.443, 20.637], [4.831, 4.729, 13.45], [10.232, 0.683, 22.64], [1.346, 2.017, 17.024], [6.42, 0.687, 21.122], [9.406, 3.348, 17.835], [5.305, 2.436, 20.829], [6.416, 7.687, 21.119], [3.948, 7.767, 18.732], [5.258, 0.754, 16.57], [6.698, 6.083, 16.983], [4.186, 5.984, 16.888], [3.802, 9.107, 16.461], [2.386, 2.441, 15.171], [9.531, 7.43, 12.548], [9.726, 2.228, 13.113], [4.648, 6.696, 13.427], [3.938, 0.654, 18.328], [6.58, 2.469, 16.981], [6.822, 4.244, 18.902]]}, "run_times": ["melt and quench of 2 cells with the learned potential PET-MAD, 64 runs (155 atoms): 2,011 to 4,575 s each on 4 vCPUs (AMD EPYC, Intel Xeon).", "r²SCAN relaxation, 128 runs (155 atoms): 317 to 1,698 s each on 16 vCPUs (AMD EPYC, Intel Xeon).", "HSE06 single point, 4 runs (155 atoms): 602 to 861 s each on 16 vCPUs (AMD EPYC)."]}